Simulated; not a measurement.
{"formula": "TaPd2Te3", "space_group": "P2_1/m", "property": "electric field gradients and quadrupole couplings", "method": {"name": "r²SCAN+rVV10", "program": "our DFT code", "known_error": "In our tests on 74 crystals, 83 quadrupole couplings of various elements lay typically 10% from the measured ones, and within 25% four times in five, though small ones can be far off."}, "notes": ["The gradients are for atoms at rest. Vzz is the tensor's principal value of largest size. A coupling is the size of eQVzz/h, for the isotope's tabulated quadrupole moment Q (Stone, IAEA, INDC(NDS)-0833, 2021). A site's number counts its element's sites in the structure's order.", "Spin–orbit coupling is left out, which can move the gradients at and beside Ta and Te. In our tests it moved some heavy elements' by next to nothing, and Bi's in Bi₂Se₃ by over half."], "caution": "Some of these results are doubtful; see the notes after them.", "structure": {"cell": {"a": 7.746, "b": 3.753, "c": 10.492, "beta": 104.69}, "sites": [["Pd", "2e", 0.0566, 0.25, 0.4267], ["Pd", "2e", 0.6061, 0.25, 0.091], ["Ta", "2e", 0.2127, 0.25, 0.7032], ["Te", "2e", 0.5728, 0.25, 0.8204], ["Te", "2e", 0.6966, 0.25, 0.4768], ["Te", "2e", 0.9591, 0.25, 0.1651]], "relaxed_in": "r²SCAN+rVV10", "starting_structure": "a calculated one from the Alexandria database"}, "values": {"sites": {"Pd1": {"Vzz_1e21_V_per_m2": 4.04, "asymmetry": 0.02, "Vzz_axis": "at 77° to its shortest bond (to Te)", "isotope": "105Pd", "quadrupole_coupling_size_MHz": 64.5, "highest_NQR_line_MHz": 19.3}, "Pd2": {"Vzz_1e21_V_per_m2": -5.88, "asymmetry": 0.28, "Vzz_axis": "at 76° to its shortest bond (to Te)", "isotope": "105Pd", "quadrupole_coupling_size_MHz": 93.9, "highest_NQR_line_MHz": 27.8}, "Ta": {"Vzz_1e21_V_per_m2": 6.87, "asymmetry": 0.76, "isotope": "181Ta", "quadrupole_coupling_size_MHz": 527, "highest_NQR_line_MHz": 106}, "Te1": {"Vzz_1e21_V_per_m2": -27.5, "asymmetry": 0.86}, "Te2": {"Vzz_1e21_V_per_m2": -18.5, "asymmetry": 0.87}, "Te3": {"Vzz_1e21_V_per_m2": 13.7, "asymmetry": 0.74}}}, "ground_state": {"method": "r²SCAN+rVV10", "program": "our DFT code", "energy_above_hull_meV_per_atom": 12, "magnetic_order": "none"}, "notes_on_the_results": {"notes": ["At Pd1, a coarser mesh of k-points changes the gradient by 5%.", "By Löwdin's projections, Pd1's d orbitals hold 9.30 electrons, and dxy + dx²−y² − (dxz + dyz)/2 − dz² is +0.01, with z along the axis of Vzz; Pd2's d orbitals hold 9.30 electrons, and dxy + dx²−y² − (dxz + dyz)/2 − dz² is −0.05, with z along the axis of Vzz. These counts move charge from anions to cations, so they compare only between sites with like neighbours, and to about 0.03 electron. A positive imbalance makes Vzz more positive, but uneven p orbitals, which aren't counted, often outweigh it.", "The gradient at Pd1 and Pd2 is what is left of large parts that cancel. In our repeats of gradients over 0.3 × 10²¹ V/m² that passed our other checks, our DFT code's and VASP's sizes differed by over a quarter at 3 of 36 sites of Pd and 12 of 55 of Pt.", "At Ta, Te1, Te2 and Te3, a coarser mesh of k-points may change the gradient by up to a quarter, or by 0.04 × 10²¹ V/m² where it is small.", "Where the asymmetry is near 1, Vzz's sign and axis say little."]}, "run_times": {"this_property": ["Our DFT code, r²SCAN+rVV10 single point with electric field gradients, 2 runs (12 atoms): 18 s (320 k-points) and 29 s (630 k-points) on 16 vCPUs (AMD EPYC).", "Our DFT code, r²SCAN+rVV10 single point (12 atoms, 320 k-points): 25 s on 16 vCPUs (AMD EPYC).", "Together these used 19 vCPU-minutes."]}}